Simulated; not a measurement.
{"formula": "MgZnSeS", "space_group": "P3m1", "property": "point defect", "of": {"defect": "Zn vacancy"}, "method": {"name": "r²SCAN supercell at one k-point, searched from several starting structures in PBEsol, corrected for its size, and set against HSE06's band edges", "program": "VASP 6.6.1, with our DFT code for the band edges and the permittivity, and pydefect 0.10.1 for the correction"}, "notes": ["Charges from +4 to −2 were calculated, in a supercell of 48 atoms whose images lie 10.4 Å apart. There, at one mean-value k-point, away from Γ, VASP relaxed 27 defect structures with PBEsol, and then, with r²SCAN, the best at each charge that the defect held. A relaxation stops, often at its first step in the second functional, once it is predicted to gain under 4 meV more in the first or 8 meV in the second, and that gain is counted. One that runs out of steps may have up to 50 meV left. The size correction (after Kumagai and Oba) uses a static permittivity of 7.8 to 8.2 by axis.", "The remaining notes are on the crystal's structure and ground state.", "The gap in r²SCAN is typically 20 to 30% too narrow, by our tests."], "caution": "Some of these results are doubtful; see the notes after them.", "values": {"stable_charges": null, "transition_levels": null, "formation_energy_with_fermi_level_at_valence_band_top_eV": null, "formation_energy_with_fermi_level_in_mid_gap_eV": null}, "structure": {"cell": {"a": 3.995, "c": 6.586}, "sites": [["Mg", "1a", 0, 0, 0], ["Zn", "1b", "1/3", "2/3", 0.4793], ["Se", "1b", "1/3", "2/3", 0.8512], ["S", "1a", 0, 0, 0.3727]], "relaxed_in": "r²SCAN", "starting_structure": "a calculated one from the Open Quantum Materials Database"}, "ground_state": {"method": "r²SCAN", "program": "our DFT code", "energy_above_hull_meV_per_atom": 86, "magnetic_order": "none"}, "notes_on_the_results": {"notes": ["The band edges are HSE06's, by our DFT code, 2.9 eV apart. Aligned by the mean electrostatic potential, HSE06's valence-band top lies 0.37 eV below r²SCAN's, and its conduction-band bottom 0.18 eV above r²SCAN's, whose gap is 2.31 eV with the supercell's settings. Unless it is said below, a deep level stays put while those edges move, so its depth changes by that edge's shift.", "The defect's levels aren't settled, since at a charge of +2 the whole cell rearranged. Started from the same rearrangement, the perfect supercell gains nothing that matters in PBEsol, so the rearrangement is the defect's own, and reaches too far for this cell.", "The study goes on without counting those runs of the defect, so none of the numbers below is settled. As the Fermi level rises through the gap, the defect's charge goes from +2 to +1, then 0, then −1, then −2. (+2/+1) lies 0.43 eV above the valence-band top and 2.43 eV below the conduction-band bottom. (+1/0) lies 0.44 eV above the valence-band top and 2.41 eV below the conduction-band bottom. (0/−1) isn't settled: it comes out 0.46 eV above the valence-band top and 2.40 eV below the conduction-band bottom, but would move towards the trapped hole's level by as much as that one is too deep. The crossing (0/−2) doesn't depend on that, and lies 1.03 eV above the valence-band top. (−1/−2) lies 1.60 eV above the valence-band top and 1.26 eV below the conduction-band bottom: its hole traps itself on a single Se (one with 3 Mg neighbours). That comes from the closed shell's own orbital, counted from the band edge, which avoids the self-interaction that spreads such a carrier. This level moves with that edge, so HSE06's shift is no part of its depth.", "At a charge of −2, its 3 nearest S (at first 2.41 Å away) move about 0.2 Å outwards, and its nearest Se (at first 2.45 Å away) moves about 0.15 Å inwards. At a charge of 0, one S atom nearby moves 1.0 Å, and then has 1 S at 2.11 Å, 1 Zn at 2.39 Å and 1 Mg at 2.47 Å, while one other S atom moves 1.0 Å. At a charge of +1, with one unpaired electron and 63% of the atoms' spin on two S, one S atom nearby moves 1.1 Å, and then has 1 S at 2.02 Å, while one other S atom moves 1.1 Å. At a charge of +2, one Se atom nearby moves 2.9 Å, into the empty site, and then has 3 S at 2.48 to 2.52 Å. At a charge of −1 the defect has the trapped hole. 79% of its orbital is on one Se. The Se's 3 bonds to Mg, of 2.45 Å, lengthen by 0.08 Å. The Se moves 0.42 Å relative to those neighbours.", "Formation energy, not settled: 1.54 eV with the Fermi level in mid-gap (1.64 eV at the valence-band top and −1.15 eV at the conduction-band bottom), under the conditions of growth that favour the defect most, with a chemical potential, counted from the element at 0 K, of −1.70 eV for Zn, in equilibrium with elemental Se and solid ZnSe from the Materials Project. Under the conditions that favour it least, it costs 1.70 eV more. Where the energy is below zero, the defect would form until it had moved the Fermi level. These energies put the crystal 86 meV per atom above its competing phases of other formulas, so it is taken as level with them, which narrows the chemical potentials' range or fixes them.", "At a charge of −1 the defect can capture an electron from the conduction-band bottom, which frees 1.26 eV. Its luminescence isn't settled, since its levels aren't, so these numbers are only for information. The atoms then move, by 4.8 amu^½ Å in mass-weighted distance, and give 0.53 eV to phonons, so the emission peaks at 0.73 eV. Of that relaxation, 0.10 eV is the correction for the cell's size, mostly for the ions' polarisation beyond it. The motion and its forces are only those within the cell. By the forces that set off that motion, the phonons' mean energy is 31 meV, and so the Huang–Rhys factor is 17. That makes the band 0.30 eV wide at half its height in the cold, and 0.41 eV at 300 K. The two states' parabolas cross 0.25 eV up, which is the classical barrier to capture without light. Any error in HSE06's gap passes into these energies.", "At a charge of +2 and 0 at least one starting structure didn't settle, or rearranged the whole cell, and is left out. At a charge of 0 or above, the vacancy's holes can bond the anions around it in many ways. So further starting structures brought those anions together, or moved one towards the empty site. The most promising new structures, if any, were also relaxed in r²SCAN, and count where it finds them clearly lower. A still lower one isn't ruled out.", "These further numbers aren't settled. Another state at a charge of +2 isn't counted, since the whole cell rearranged. If it is counted, then by r²SCAN's own states, at +4, +3, +2, +1, 0, −1 and −2, without the trapped one, (+2/0) lies 0.61 eV above the valence-band top.", "At a charge of +2 it has in effect become Se on Zn's site beside a vacancy of Se. No barrier to that change was calculated, so a plain vacancy may persist, with other levels. Only the nearest neighbours are listed, so longer bonds may be left out."], "on_the_method": {"known_error": "This sort of defect wasn't checked systematically, but donors' levels deeper than 0.1 eV were 0.4 eV from measured ones on average, and anion vacancies' 0.6 eV; formation energies were 0.5 eV off for Schottky and Frenkel pairs, nearly all in halides, and a like calculation of neutral oxygen vacancies was 0.8 eV off."}}, "run_times": {"this_property": ["Our DFT code, r²SCAN single point (4 atoms, 144 k-points): 6 s on 4 vCPUs (AMD EPYC).", "Our DFT code, HSE06 single point (4 atoms, 144 k-points): 11 s on 16 vCPUs (AMD EPYC).", "Our DFT code, r²SCAN single point with band energies (4 atoms, 243 k-points, bands at 4 k-points): 6 s on 4 vCPUs (AMD EPYC).", "Our DFT code, r²SCAN DFPT Γ-point phonons, permittivity and Born charges with their ground state (4 atoms, 196 k-points, further k-points of its own for the field's response): 20 s on 4 vCPUs (AMD EPYC).", "pydefect, finite-size charge corrections, 34 runs: 2 to 5 s each on 4 vCPUs, summing to 88 s.", "Its runs, timed or not, include those on the perfect crystal, and any on an element, but not those behind its hull of competing phases."]}}